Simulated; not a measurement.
{"series": "Ions by the loss of OEt from SiMeₙ(OEt), in the gas", "what_changes": "the number of Me ligands, n", "about": "These values are gathered from the members' own records, and the series may have further members that aren't given here. A pair of members is compared in the methods that have both. The methods disagree on it if two put it in opposite orders, each by more than any stated margin, and it's otherwise too close to tell if one is within that margin. Signs are counted likewise. A percentage is null where the mean size is within the margin. Agreement between methods doesn't show that they're right.", "quantities": [{"quantity": "the threshold at 0 K of dissociative attachment, with the electron on what is lost, in eV", "methods_and_checks": ["A threshold is the least energy that an electron has to bring for the parts at rest, with no barrier or resonance calculated, and a negative one means that the step gives out energy. Single points in PySCF, in a triple-zeta basis with diffuse functions (quadruple zeta for CCSD(T)), on ωB97X-D3(BJ) structures, with a shared spin–orbit shift and, unless the value is vertical, zero-point energy. A member may never have been made. Each ion has the lowest form that any start reached. Other isomers weren't searched for, and may lie lower. Thresholds of attachment aren't checked against measurements."], "members": [{"member": "e⁻ + Si(OEt) → Si + OEt⁻", "ωB97M-V": 2.98, "PBE0-D3(BJ)": 2.91, "r²SCAN-D4": 2.86, "B2GP-PLYP-D3(BJ)": 2.94, "CCSD(T)": 2.89}, {"member": "e⁻ + SiMe(OEt) → SiMe + OEt⁻", "ωB97M-V": 3.17, "PBE0-D3(BJ)": 2.99, "r²SCAN-D4": 2.94, "B2GP-PLYP-D3(BJ)": 3.1, "CCSD(T)": 3.1}, {"member": "e⁻ + SiMe2(OEt) → SiMe2 + OEt⁻", "ωB97M-V": 2.02, "PBE0-D3(BJ)": 2.26, "r²SCAN-D4": 2.33, "B2GP-PLYP-D3(BJ)": 2.22, "CCSD(T)": 2.12}, {"member": "e⁻ + SiMe3(OEt) → SiMe3 + OEt⁻", "ωB97M-V": 3.51, "PBE0-D3(BJ)": 3.26, "r²SCAN-D4": 3.19, "B2GP-PLYP-D3(BJ)": 3.42, "CCSD(T)": 3.46}], "agreement": {"margin": 0.05, "all methods": {"on_each_member's_sign": {"agree": 4, "disagree": 0}, "on_each_pair's_order": {"agree": 6, "disagree": 0}}, "PBE0-D3(BJ) against ωB97M-V": {"on_each_member's_sign": {"agree": 4, "disagree": 0}, "on_each_pair's_order": {"agree": 6, "disagree": 0}, "mean_difference": -0.065, "mean_absolute_difference_as_percent_of_the_mean_size": 6.3, "mean_absolute_difference_in_changes_between_members_as_percent_of_their_mean_size": 33.9}, "r²SCAN-D4 against ωB97M-V": {"on_each_member's_sign": {"agree": 4, "disagree": 0}, "on_each_pair's_order": {"agree": 6, "disagree": 0}, "mean_difference": -0.09, "mean_absolute_difference_as_percent_of_the_mean_size": 8.4, "mean_absolute_difference_in_changes_between_members_as_percent_of_their_mean_size": 42.9}, "B2GP-PLYP-D3(BJ) against ωB97M-V": {"on_each_member's_sign": {"agree": 4, "disagree": 0}, "on_each_pair's_order": {"agree": 6, "disagree": 0}, "mean_difference": 0.0, "mean_absolute_difference_as_percent_of_the_mean_size": 3.4, "mean_absolute_difference_in_changes_between_members_as_percent_of_their_mean_size": 19.3}, "CCSD(T) against ωB97M-V": {"on_each_member's_sign": {"agree": 4, "disagree": 0}, "on_each_pair's_order": {"agree": 6, "disagree": 0}, "mean_difference": -0.0275, "mean_absolute_difference_as_percent_of_the_mean_size": 2.7, "mean_absolute_difference_in_changes_between_members_as_percent_of_their_mean_size": 12.7}}}, {"quantity": "the threshold at 0 K of dissociative ionisation, in eV", "methods_and_checks": ["A threshold is the least energy that an electron has to bring for the parts at rest, with no barrier or resonance calculated, and a negative one means that the step gives out energy. Single points in PySCF, in a triple-zeta basis with diffuse functions (quadruple zeta for CCSD(T)), on ωB97X-D3(BJ) structures, with a shared spin–orbit shift and, unless the value is vertical, zero-point energy. A member may never have been made. Each ion has the lowest form that any start reached. Other isomers weren't searched for, and may lie lower. The check that follows covers only the members that are marked as within it. On 16 measured thresholds of dissociative ionisation (of halomethanes, three hydrides and three carbonyls), ωB97M-V is off by a mean of 0.25 eV (2.1%), which passes the limit of 3% that was set beforehand, as do its trends."], "members": [{"member": "e⁻ + Si(OEt) → Si⁺ + OEt + 2 e⁻", "note": "OEt keeps 1 imaginary mode, of up to 64i cm⁻¹, which pushing the atoms that way didn't remove.", "ωB97M-V": 12.42, "PBE0-D3(BJ)": 12.56, "r²SCAN-D4": 12.65, "B2GP-PLYP-D3(BJ)": 12.55, "CCSD(T)": 12.66}, {"member": "e⁻ + SiMe(OEt) → SiMe⁺ + OEt + 2 e⁻", "note": "OEt keeps 1 imaginary mode, of up to 64i cm⁻¹, which pushing the atoms that way didn't remove.", "ωB97M-V": 11.5, "PBE0-D3(BJ)": 11.55, "r²SCAN-D4": 11.61, "B2GP-PLYP-D3(BJ)": 11.65, "CCSD(T)": 11.77}, {"member": "e⁻ + SiMe2(OEt) → SiMe2⁺ + OEt + 2 e⁻", "note": "OEt keeps 1 imaginary mode, of up to 64i cm⁻¹, which pushing the atoms that way didn't remove.", "ωB97M-V": 11.31, "PBE0-D3(BJ)": 11.29, "r²SCAN-D4": 11.31, "B2GP-PLYP-D3(BJ)": 11.46, "CCSD(T)": 11.62}, {"member": "e⁻ + SiMe3(OEt) → SiMe3⁺ + OEt + 2 e⁻", "note": "OEt keeps 1 imaginary mode, of up to 64i cm⁻¹, which pushing the atoms that way didn't remove.", "ωB97M-V": 11.1, "PBE0-D3(BJ)": 10.95, "r²SCAN-D4": 10.98, "B2GP-PLYP-D3(BJ)": 11.19, "CCSD(T)": 11.37}], "agreement": {"margin": 0.05, "all methods": {"on_each_member's_sign": {"agree": 4, "disagree": 0}, "on_each_pair's_order": {"agree": 6, "disagree": 0}}, "PBE0-D3(BJ) against ωB97M-V": {"on_each_member's_sign": {"agree": 4, "disagree": 0}, "on_each_pair's_order": {"agree": 6, "disagree": 0}, "mean_difference": 0.005, "mean_absolute_difference_as_percent_of_the_mean_size": 0.8, "mean_absolute_difference_in_changes_between_members_as_percent_of_their_mean_size": 22.7}, "r²SCAN-D4 against ωB97M-V": {"on_each_member's_sign": {"agree": 4, "disagree": 0}, "on_each_pair's_order": {"agree": 6, "disagree": 0}, "mean_difference": 0.055, "mean_absolute_difference_as_percent_of_the_mean_size": 1.0, "mean_absolute_difference_in_changes_between_members_as_percent_of_their_mean_size": 28.0}, "B2GP-PLYP-D3(BJ) against ωB97M-V": {"on_each_member's_sign": {"agree": 4, "disagree": 0}, "on_each_pair's_order": {"agree": 6, "disagree": 0}, "mean_difference": 0.13, "mean_absolute_difference_as_percent_of_the_mean_size": 1.1, "mean_absolute_difference_in_changes_between_members_as_percent_of_their_mean_size": 4.8}, "CCSD(T) against ωB97M-V": {"on_each_member's_sign": {"agree": 4, "disagree": 0}, "on_each_pair's_order": {"agree": 6, "disagree": 0}, "mean_difference": 0.272, "mean_absolute_difference_as_percent_of_the_mean_size": 2.4, "mean_absolute_difference_in_changes_between_members_as_percent_of_their_mean_size": 5.1}}}, {"quantity": "the threshold at 0 K of dissociative attachment, with the electron on what remains, in eV", "methods_and_checks": ["A threshold is the least energy that an electron has to bring for the parts at rest, with no barrier or resonance calculated, and a negative one means that the step gives out energy. Single points in PySCF, in a triple-zeta basis with diffuse functions (quadruple zeta for CCSD(T)), on ωB97X-D3(BJ) structures, with a shared spin–orbit shift and, unless the value is vertical, zero-point energy. A member may never have been made. Each ion has the lowest form that any start reached. Other isomers weren't searched for, and may lie lower. Thresholds of attachment aren't checked against measurements."], "members": [{"member": "e⁻ + Si(OEt) → Si⁻ + OEt", "note": "OEt keeps 1 imaginary mode, of up to 64i cm⁻¹, which pushing the atoms that way didn't remove.", "ωB97M-V": 3.25, "PBE0-D3(BJ)": 2.92, "r²SCAN-D4": 2.83, "B2GP-PLYP-D3(BJ)": 3.3, "CCSD(T)": 3.14}, {"member": "e⁻ + SiMe(OEt) → SiMe⁻ + OEt", "note": "OEt keeps 1 imaginary mode, of up to 64i cm⁻¹, which pushing the atoms that way didn't remove.", "ωB97M-V": 4.01, "PBE0-D3(BJ)": 3.55, "r²SCAN-D4": 3.44, "B2GP-PLYP-D3(BJ)": 3.95, "CCSD(T)": 3.92}, {"member": "e⁻ + SiMe2(OEt) → SiMe2⁻ + OEt", "note": "OEt keeps 1 imaginary mode, of up to 64i cm⁻¹, which pushing the atoms that way didn't remove.", "ωB97M-V": 3.25, "PBE0-D3(BJ)": 3.17, "r²SCAN-D4": 3.17, "B2GP-PLYP-D3(BJ)": 3.41, "CCSD(T)": 3.33}, {"member": "e⁻ + SiMe3(OEt) → SiMe3⁻ + OEt", "note": "OEt keeps 1 imaginary mode, of up to 64i cm⁻¹, which pushing the atoms that way didn't remove.", "ωB97M-V": 4.13, "PBE0-D3(BJ)": 4.0, "r²SCAN-D4": 4.0, "B2GP-PLYP-D3(BJ)": 4.25, "CCSD(T)": 4.2}], "agreement": {"margin": 0.05, "all methods": {"on_each_member's_sign": {"agree": 4, "disagree": 0}, "on_each_pair's_order": {"agree": 5, "disagree": 0, "too_close_to_tell": 1}}, "PBE0-D3(BJ) against ωB97M-V": {"on_each_member's_sign": {"agree": 4, "disagree": 0}, "on_each_pair's_order": {"agree": 5, "disagree": 0, "too_close_to_tell": 1}, "mean_difference": -0.25, "mean_absolute_difference_as_percent_of_the_mean_size": 6.8, "mean_absolute_difference_in_changes_between_members_as_percent_of_their_mean_size": 39.4}, "r²SCAN-D4 against ωB97M-V": {"on_each_member's_sign": {"agree": 4, "disagree": 0}, "on_each_pair's_order": {"agree": 5, "disagree": 0, "too_close_to_tell": 1}, "mean_difference": -0.3, "mean_absolute_difference_as_percent_of_the_mean_size": 8.2, "mean_absolute_difference_in_changes_between_members_as_percent_of_their_mean_size": 51.8}, "B2GP-PLYP-D3(BJ) against ωB97M-V": {"on_each_member's_sign": {"agree": 4, "disagree": 0}, "on_each_pair's_order": {"agree": 5, "disagree": 0, "too_close_to_tell": 1}, "mean_difference": 0.0675, "mean_absolute_difference_as_percent_of_the_mean_size": 2.7, "mean_absolute_difference_in_changes_between_members_as_percent_of_their_mean_size": 21.5}, "CCSD(T) against ωB97M-V": {"on_each_member's_sign": {"agree": 4, "disagree": 0}, "on_each_pair's_order": {"agree": 5, "disagree": 0, "too_close_to_tell": 1}, "mean_difference": -0.0125, "mean_absolute_difference_as_percent_of_the_mean_size": 2.4, "mean_absolute_difference_in_changes_between_members_as_percent_of_their_mean_size": 21.5}}}]}